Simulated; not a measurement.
{"formula": "Li2AgSb", "space_group": "F-43m", "property": "dielectric response", "method": {"name": "r²SCAN perturbation theory, at 0 K", "program": "dft"}, "notes": ["In our tests on crystals that have gaps under 1.5 eV and no Pb or Bi, the electronic permittivity was up to 40% off.", "The indices and the reflectance, at normal incidence, hold well below the gap and above the vibrations, and the polarisability is by Clausius and Mossotti's relation.", "Tensors have x along a and y in the plane of a and b, and a Born tensor is that of the atom at its site's listed position, with a row for each direction of the field. An element's sites are numbered in the structure's order.", "The listed frequencies are harmonic, at Γ and transverse, with each degenerate set given once. Stability away from Γ wasn't calculated.", "The static permittivity is for a cell that keeps its shape, so it leaves out any part from a piezoelectric strain.", "The values leave out spin–orbit coupling.", "The remaining notes are on the crystal's structure and ground state.", "With spin–orbit coupling a gap in r²SCAN is usually too narrow, so it needn't be nearer the real one than the gap without."], "caution": "Some of these results are doubtful; see the notes after them.", "structure": {"cell": {"a": 6.615}, "sites": [["Li", "4a", 0, 0, 0], ["Li", "4c", 0.25, 0.25, 0.25], ["Ag", "4b", 0.5, 0.5, 0.5], ["Sb", "4d", 0.75, 0.75, 0.75]], "relaxed_in": "r²SCAN", "starting_structure": "a measured one from the Crystallography Open Database"}, "values": {"static_permittivity": 28.2, "electronic_permittivity": 15.4, "ionic_permittivity": 12.8, "refractive_index": 3.93, "principal_refractive_indices": [3.929, 3.929, 3.929], "birefringence": 0.0, "reflectance_below_the_gap": 0.353, "electronic_polarisability_Å3_per_formula_unit": 14.3, "static_permittivity_tensor": [[28.2, 0, 0], [0, 28.2, 0], [0, 0, 28.2]], "electronic_permittivity_tensor": [[15.4, 0, 0], [0, 15.4, 0], [0, 0, 15.4]], "born_charges_e": [{"site": "Li1", "mean": 1.05}, {"site": "Li2", "mean": 1.43}, {"site": "Ag", "mean": 0.98}, {"site": "Sb", "mean": -3.45}], "infrared_active_frequencies_cm-1": [107, 193, 304], "permittivity_that_each_adds": [3.88, 8.83, 0.07], "other_optical_frequencies_cm-1": [], "highest_polar_longitudinal_frequency_cm-1": 305}, "ground_state": {"method": "r²SCAN", "program": "dft", "energy_above_hull_meV_per_atom": 0, "magnetic_order": "none"}, "notes_on_the_results": {"notes": ["The k-mesh may be coarse for the vibrations. It wasn't refined further, since a small error in their forces would change the static permittivity by under 4%.", "The least direct gap is only 0.66 eV in r²SCAN, whose gaps are usually too narrow, so the electronic permittivity and the figures that grow with it may be too large. In our tests r²SCAN's ε∞ was 7% above measurement in GaAs, but 29% in Cu₂O, whose band edge has d states.", "Of the 12.8 that the ions add to the mean permittivity, 8.83 comes from the vibration at 193 cm⁻¹ (kinetic energy 95% Li) and 3.88 from that at 107 cm⁻¹ (54% Ag and 45% Sb). The polar vibrations' mean frequency, weighted by what each adds and taken over inverse squares, is 149 cm⁻¹.", "The lowest optical vibration's kinetic energy is 54% Ag and 45% Sb, and the highest one's 99% Li.", "The remaining notes are on the crystal's structure and ground state.", "Learned potentials relaxed some other structures of this formula and put them higher, and DFT didn't calculate them, so one may still be lower.", "Without spin–orbit coupling, a narrow gap in r²SCAN of a compound of Sb, Te, Hg or Tl can be too wide as well as too narrow."], "on_the_method": {"known_error": "In our tests against measurements, in r²SCAN, electronic permittivities over 5, in transition metals' compounds, were typically 16% too high (12 crystals), and static ones from 20 to 40 were 16% off (20, mostly measured at room temperature)."}}, "run_times": {"this_property": ["r²SCAN DFPT Γ-point phonons, permittivity and Born charges with their ground state (4 atoms, 8×8×8 k-mesh, further k-points of its own for the field's response): 30 s on 4 vCPUs (AMD EPYC)."]}}